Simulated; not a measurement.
{"property": "core-level binding energies and their shifts (XPS)", "surface": "bare Si(100), with buckled dimers (p(2×2))", "species": "AlHMe2 (hydridodimethylaluminium), adsorbed whole. Its Al is bonded to 3 Si of the surface; 1 of its C is bonded to 1 Si of the surface; 1 of its H is bonded to 1 Si of the surface.", "structure_from": "r²SCAN+rVV10 in our DFT code relaxed it, after a search with a learned potential. It's the lowest structure found in which the adsorbate stays whole, but the search also met a lower product of a reaction. In that functional it lies at -1.52 eV from the clean slab and the free adsorbate.", "series": ["Core levels after adsorption of compounds of Al on bare Si(100), with buckled dimers (p(2×2)), changing the ligands", "Core levels after adsorption of AlHMe2 on Si(100), changing how the surface is ended"], "slab": "The slab was cut from the bulk crystal, with 7 atomic layers and an H-capped back. The lowest 2 layers and their H are held. Here its cell has 56 Si, 23 H, Al and 2 C in all, on 1.18 nm², which makes 0.85 of the added species per nm². The p(2×2) buckling stands in for the real face's closely related c(4×2).", "definition": "A binding energy is the energy that takes one electron out of that atom's core shell, with the other electrons relaxed and the nuclei held, as in the main line of an X-ray photoelectron spectrum (XPS). It counts from the clean face's vacuum level, with the substrate's own lines held where they are on the clean face, as spectra are aligned in practice. A measured spectrum counts from the sample's Fermi level, and so lies several eV lower, so it's the distances between the lines here, the substrate's included, that compare with one. A shift is this line less the other, so that a positive one is a higher binding energy. Its initial-state part is the change in the depth of the shell's Kohn–Sham level without a hole, and its final-state part is the rest, which is negative where the hole is better screened. Satellites, multiplets and vibrations are left out.", "method": "Plane-wave PAW DFT in VASP 6.6.1, in r²SCAN, HSE06 and PBEsol, all on that one structure, with a cutoff of 450 eV, real-space projectors, Gaussian smearing of 0.05 eV, a shifted 2×2 mesh, and the Coulomb kernel cut off across the vacuum. The PAW files are Si_GW, H, Al_GW and C. Each energy is the difference of two self-consistent total energies, with and without the hole (ΔSCF). The hole is spherical and has no spin, and the rest of the core is frozen. The runs have no spin. The electron leaves the slab. Our own classical correction turns the thin slab, with a hole in every cell, into a thick solid with one hole. It treats the hole as a charge in a layered dielectric (after Komsa and Pasquarello, Phys. Rev. Lett. 110, 095505, 2013), whose permittivity is the slab's own answer to a field in r²SCAN. With a hole the bands' fillings are held, with few or no empty bands, so VASP's warnings of too few bands and of their order are expected. The energy is minimised until a step gains under 3 meV, or for at most 16 steps (twice, if those still gain over 30), in PBEsol from the ground state's orbitals, and then in each other functional from the last one's. That aims at the state which grows out of the ground state, though where the hole pulls an empty level down, electrons can drift into it. HSE06 took one point of that mesh, plus r²SCAN's change from there to the whole mesh. Charges are Bader's, from critic2, and count the hole's own. They're only a rough guide to a shift, since a hole makes its atom's basin swell, and the border between two atoms of one element moves easily. So a species' gain of Bader electrons overstates what the hole draws from the slab, most of all where its atom is bonded to the surface. A bond here is a distance within about 0.4 Å of the sum of two covalent radii.", "scale": "The calculation gives only differences, so each functional is made to match one measured line of each element, which no shift depends on: Al 2p3/2 at 72.7 eV from the Fermi level in aluminium (as given by Preobrajenski et al., 2021), with HSE06 made to match r²SCAN on AlCl3 gas instead; C 1s at 290.84 eV in CH4 gas (as given by Wang and Chong, 2025); Si 2p3/2 at 107.1 eV in SiH4 gas (our estimate from the 107.3 eV that Ozaki et al., 2016 give for Si 2p, which we take for the doublet's centre). ", "known_errors": "Our lab check was on bare and ended faces of Si, Ge, diamond and SiC, small organic molecules on Si and Ge, and bare III–V faces. r²SCAN missed 31 measured shifts between two lines of one element in one sample by 0.12 eV on average, or 25% of their mean size (HSE06 by 0.12 eV and PBEsol by 0.14 eV), and by 0.6 at most, and had the right sign in 24 of the 25 of 0.2 eV or more. It missed 6 distances between lines of unlike elements by 0.17 eV on average, or 0.06% (HSE06 by 0.16 eV and PBEsol by 0.24 eV), and by 0.3 at most. In a change of those from one species or surface to another it missed by 0.23 eV, or 25% of the changes' mean size. That met our own marks. It had no case like this one, with such a species on this sort of substrate, so these values' errors may be larger. The scale of Al is set in a metallic crystal, and carries over to other materials less well. On such scales r²SCAN's binding energies of gases were off from measurements by -0.1 to +0.1 eV for Sn, -1.2 to -0.3 eV for Ti, -1.1 to -0.3 eV for Cr, +0.3 to +0.4 eV for Fe and +0.2 to +0.9 eV for Co (at most 0.3%), and no other element was tested. A distance between such a line and another element's has that error too, and shifts between like compounds should be surer. On the molecules by which we chose the PAW files, r²SCAN's shifts differed on average from those of all-electron PySCF, whose whole core relaxes, by 0.15 eV for Al (6%; 6 molecules; 0.09 eV in the final-state part alone), 0.05 eV for C (1%; 10 molecules; 0.03 eV in the final-state part alone) and 0.18 eV for Si (7%; 6 molecules; 0.11 eV in the final-state part alone). In tests on a few insulators and semiconductors, a line moved by 0.03 eV on average and 0.16 at most with the holes twice as far apart, at the same coverage (21 holes, in PBEsol); by 0.03 eV on average and 0.10 at most with a thicker slab (9 holes, in PBEsol); by 0.01 eV on average and 0.08 at most with a finer k-mesh (15 holes, in PBEsol); by 0.03 eV on average and 0.13 at most with a cutoff of 600 eV and exact projectors (9 holes, in r²SCAN). No shift of a surface species from a free molecule was checked against measurements, and such a one also has the error of the face's vacuum level. The lines are for this coverage, and include the field of the species in the other cells. In three PBEsol tests outside metals, a quarter of the coverage moved a line by 0.14 to 0.37 eV, or 14 to 27% of the species' change to the vacuum level. A line also depends on its structure: bonds 0.02 Å shorter moved one molecule's Hf 4f by 0.22 eV.", "substrate": {"about": "Its own lines are of a hole on one atom near the clean slab's middle, which is only 4 Å under its outermost atoms, moved by their initial-state shifts to the mean of that element's atoms there.", "binding_energy_eV": {"Si 2p3/2": {"r²SCAN": 104.24, "HSE06": 104.29, "PBEsol": 104.34}}, "standard_deviation_of_those_atoms'_levels_in_r²SCAN_eV": {"Si": 0.17}, "electronic_permittivity_in_the_slab's_middle_in_r²SCAN": 12.7, "change_of_the_vacuum_level_from_the_clean_face's_in_r²SCAN_eV": -0.68}, "lines": [{"line": "Al 2p3/2", "atom": "Al1", "which_is": "Al in AlHMe2, bonded to H and 2 C, and to 3 Si of the surface", "atoms_like_it_with_itself": 1, "bond_lengths_ang": {"H": [1.82], "C": [1.93, 2.18], "surface Si": [2.42, 2.65, 2.68]}, "height_over_the_clean_face's_outermost_heavy_atom_ang": 0.6, "doubt": "Its energy was slow to settle, probably as electrons drifted into a level that the hole pulls down. So every functional's value may include some or all of that transfer, and a measured line may be split, or lie higher. ", "binding_energy_eV": {"r²SCAN": 79.7, "HSE06": 79.75, "PBEsol": 79.41}, "shifts": [{"from": "free AlHMe2's Al bonded to H and 2 C", "eV": {"r²SCAN": -0.11, "HSE06": -0.01, "PBEsol": -0.36}, "initial-state_part_in_r²SCAN_eV": 2.92, "final-state_part_in_r²SCAN_eV": -3.03}], "in_r²SCAN": {"bader_charge_without_and_with_the_hole_e": [2.18, 1.35], "species'_gain_of_bader_electrons_with_the_hole": 1.3, "correction_for_the_hole's_images_already_included_eV": 2.4}}, {"line": "C 1s", "atom": "C2", "which_is": "C in AlHMe2, bonded to 3 H and Al, and to Si of the surface", "atoms_like_it_with_itself": 1, "bond_lengths_ang": {"H": [1.1, 1.1, 1.11], "Al": [2.18], "surface Si": [2.03]}, "height_over_the_clean_face's_outermost_heavy_atom_ang": 1.5, "binding_energy_eV": {"r²SCAN": 290.28, "HSE06": 290.27, "PBEsol": 290.2}, "shifts": [{"from": "free AlHMe2's C bonded to 3 H and Al", "eV": {"r²SCAN": 0.63, "HSE06": 0.59, "PBEsol": 0.45}, "initial-state_part_in_r²SCAN_eV": 3.0, "final-state_part_in_r²SCAN_eV": -2.37}], "in_r²SCAN": {"bader_charge_without_and_with_the_hole_e": [-0.98, -1.51], "species'_gain_of_bader_electrons_with_the_hole": 0.34, "correction_for_the_hole's_images_already_included_eV": 2.57}}, {"line": "C 1s", "atom": "C3", "which_is": "C in AlHMe2, bonded to 3 H and Al", "atoms_like_it_with_itself": 1, "bond_lengths_ang": {"H": [1.09, 1.09, 1.09], "Al": [1.93]}, "height_over_the_clean_face's_outermost_heavy_atom_ang": 1.7, "binding_energy_eV": {"r²SCAN": 289.1, "HSE06": 289.15, "PBEsol": 289.08}, "shifts": [{"from": "free AlHMe2's C bonded to 3 H and Al", "eV": {"r²SCAN": -0.56, "HSE06": -0.53, "PBEsol": -0.67}, "initial-state_part_in_r²SCAN_eV": 1.55, "final-state_part_in_r²SCAN_eV": -2.11}], "in_r²SCAN": {"bader_charge_without_and_with_the_hole_e": [-0.77, -1.45], "species'_gain_of_bader_electrons_with_the_hole": 0.32, "correction_for_the_hole's_images_already_included_eV": 2.66}}, {"line": "Si 2p3/2", "atom": "Si4", "which_is": "surface Si bonded to H and 3 Si, and to Al of the species", "atoms_like_it_with_itself": 1, "bond_lengths_ang": {"H": [1.61], "Si": [2.37, 2.38, 2.47], "species Al": [2.65]}, "height_over_the_clean_face's_outermost_heavy_atom_ang": -0.4, "binding_energy_eV": {"r²SCAN": 105.16, "HSE06": 105.26, "PBEsol": 105.15}, "shifts": [{"from": "the substrate's own line", "eV": {"r²SCAN": 0.91, "HSE06": 0.96, "PBEsol": 0.81}, "initial-state_part_in_r²SCAN_eV": 0.85, "final-state_part_in_r²SCAN_eV": 0.06}], "in_r²SCAN": {"bader_charge_without_and_with_the_hole_e": [0.26, -0.63], "correction_for_the_hole's_images_already_included_eV": 2.3}}, {"line": "Si 2p3/2", "atom": "Si5", "which_is": "surface Si bonded to 3 Si, and to C and Al of the species", "atoms_like_it_with_itself": 1, "bond_lengths_ang": {"Si": [2.38, 2.42, 2.43], "species C": [2.03], "species Al": [2.68]}, "height_over_the_clean_face's_outermost_heavy_atom_ang": -0.4, "binding_energy_eV": {"r²SCAN": 105.05, "HSE06": 105.12, "PBEsol": 105.07}, "shifts": [{"from": "the substrate's own line", "eV": {"r²SCAN": 0.81, "HSE06": 0.83, "PBEsol": 0.73}, "initial-state_part_in_r²SCAN_eV": 0.74, "final-state_part_in_r²SCAN_eV": 0.07}], "in_r²SCAN": {"bader_charge_without_and_with_the_hole_e": [0.28, -0.65], "correction_for_the_hole's_images_already_included_eV": 2.32}}, {"line": "Si 2p3/2", "atom": "Si6", "which_is": "surface Si bonded to 4 Si, and to Al of the species", "atoms_like_it_with_itself": 1, "bond_lengths_ang": {"Si": [2.36, 2.39, 2.43, 2.47], "species Al": [2.42]}, "height_over_the_clean_face's_outermost_heavy_atom_ang": -1.7, "binding_energy_eV": {"r²SCAN": 104.64, "HSE06": 104.7, "PBEsol": 104.69}, "shifts": [{"from": "the substrate's own line", "eV": {"r²SCAN": 0.4, "HSE06": 0.4, "PBEsol": 0.35}, "initial-state_part_in_r²SCAN_eV": 0.35, "final-state_part_in_r²SCAN_eV": 0.05}], "in_r²SCAN": {"bader_charge_without_and_with_the_hole_e": [-0.75, -1.62], "correction_for_the_hole's_images_already_included_eV": 2.3}}], "agreement_of_the_functionals": {"shifts_whose_sign_they_agree_on": 5, "shifts_whose_sign_they_disagree_on": 0, "other_shifts_within_0.1_eV_of_zero_in_one_or_more": 1, "their_mean_span": "0.16 eV, or 29% of the shifts' mean size"}, "clean_face's_top_atoms'_binding_energies_in_r²SCAN_eV": ["Si bonded to 3 Si, 0.0 Å deep: 103.74", "Si bonded to 4 Si, 1.5 Å deep: 104.27", "Si bonded to 3 Si, 0.7 Å deep: 104.46"], "structure": {"about": "In Å, with z along the outward normal. The atoms with lines are numbered, and the rest of the species and the slab's nearest atoms follow.", "cell_ang": [[10.872, 0.0, 0.0], [0.0, 10.872, 0.0], [0.0, 0.0, 22.0]], "atoms": ["Al1 0.00 0.00 0.00", "C2 0.86 1.81 0.88", "C3 0.76 -1.45 1.03", "Si4 -2.42 -0.12 -1.07", "Si5 0.41 2.46 -0.99", "Si6 -0.40 0.59 -2.32", "H -1.74 -0.37 0.36", "H 1.09 2.83 1.20", "H 1.77 1.22 1.06", "H 0.07 1.53 1.62", "H 0.47 -1.31 2.08", "H 0.33 -2.40 0.70", "H 1.84 -1.51 0.97", "Si -1.77 1.95 -3.67", "Si -4.06 1.53 -0.65", "Si -3.07 -2.16 -2.10", "Si 2.36 3.30 -2.07", "Si 1.08 -0.93 -3.42", "Si -1.33 4.10 -0.61", "Si 4.22 9.59 -0.75", "Si 1.72 6.54 -1.38", "Si 2.55 8.59 -2.12", "Si -4.39 -0.85 -3.60", "Si 1.06 4.53 -3.59", "Si -5.62 0.42 -2.08", "Si -2.97 3.12 -2.05", "Si -0.34 5.71 -2.07", "Si 3.28 4.98 -0.65"]}, "run_times": ["the ground state of a slab in VASP, in PBEsol and then r²SCAN, with its answer to a field (82 atoms): 589 s on 16 vCPUs (AMD EPYC).", "the ground state of a slab in VASP, in PBEsol and then r²SCAN and then HSE06 (82 atoms): 548 s on 16 vCPUs (AMD EPYC).", "a core hole of a slab in VASP, in PBEsol and then r²SCAN, 6 runs (82 atoms): 193 to 321 s each on 16 vCPUs (AMD EPYC, Intel Xeon).", "a core hole of a slab in VASP, in PBEsol and then r²SCAN and then HSE06, 6 runs (82 atoms): 255 to 466 s each on 16 vCPUs (AMD EPYC, Intel Xeon)."]}